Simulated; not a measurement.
{"formula": "HfAu", "space_group": "P4/nmm", "property": "electron–phonon coupling and superconductivity", "method": {"name": "Harmonic phonons and their coupling to the electrons by linear response in r²SCAN, without spin–orbit coupling, and then the isotropic Eliashberg equations, with an assumed μ* of 0.13, the conventional value (arXiv:cond-mat/9604124), which we take at the phonons' root mean square energy", "program": "dft", "known_error": "In our tests on 39 superconductors it gave 0.3 to 5.5 times the measured transition temperature, and typically 1.3 times, on 20 its λ was typically 1.5 times the value inferred from experiment, and a few metals that hardly superconduct, or don't, got transitions of up to 12 K."}, "notes": ["The mesh of phonons stands for a supercell 12 Å wide. The electrons' smearing of 0.4 eV, with which the phonons were calculated, can hide a weak charge-density wave. For the sums over the Fermi surface, the phonons and their coupling were interpolated onto a much denser mesh.", "Spin–orbit coupling is left out, which may matter with Au.", "A transition temperature of zero means that none was found down to 0.1 K."], "caution": "Some of these results are doubtful; see the notes after them.", "structure": {"origin_choice": 2, "cell": {"a": 3.491, "c": 6.33}, "sites": [["Hf", "2c", 0.25, 0.25, 0.1485], ["Au", "2c", 0.25, 0.25, 0.6278]], "relaxed_in": "r²SCAN", "starting_structure": "a calculated one from the Materials Project"}, "values": {"electron_phonon_coupling_lambda": 0.26, "lambda_by_the_element_that_moves": {"Hf": 0.13, "Au": 0.13}, "three_lowest_branches_share_of_lambda_percent": 38, "most_strongly_coupled_share_of_the_zone_that_gives_half_of_lambda_percent": 41, "superconducting_temperature_K": 0.0, "superconducting_temperature_at_other_mu_star_K": {"0.10": 0, "0.16": 0}, "superconducting_temperature_anisotropic_K": 0.0, "sommerfeld_coefficient_with_phonon_enhancement_mJ_per_K2_per_mol_of_formula_units": 2.8, "states_of_both_spins_at_fermi_level_per_eV_per_atom": 0.46, "plasma_energy_eV": 4.5, "root_mean_square_fermi_speed_1e6_m_per_s": 0.57, "coupling_weighted_logarithmic_mean_phonon_energy_meV": 12, "coupling_weighted_root_mean_square_phonon_energy_meV": 14, "lambda_times_mean_square_phonon_energy_meV2": 48, "phonon_energy_below_which_half_of_lambda_lies_meV": 12, "highest_phonon_energy_meV": 20}, "ground_state": {"method": "r²SCAN", "program": "dft", "energy_above_hull_meV_per_atom": 0, "magnetic_order": "none"}, "notes_on_the_results": {"notes": ["With an eighth of the points on the mesh for the Fermi surface, λ comes out within 1%. The full mesh's density of states is within 3% of the converged one. The phonons' own mesh wasn't refined. At q = (0, 0, 0.5), q = (0.5, 0, 0), q = (0.5, 0, 0.5) and q = (0.5, 0.5, 0) in the reciprocal axes of the cell that is given, where a distortion would double the primitive cell, the phonons are merely interpolated, so an instability there could be missed."]}, "run_times": {"this_property": ["r²SCAN single point (4 atoms, 128 k-points): 5 s on 4 vCPUs (AMD EPYC).", "r²SCAN relaxation (4 atoms, 486 k-points, 3 steps): 9 s on 4 vCPUs (AMD EPYC).", "r²SCAN relaxation (4 atoms, 2,744 k-points, 3 steps): 11 s on 16 vCPUs (AMD EPYC).", "r²SCAN DFPT electron–phonon coupling with its ground state, Boltzmann resistivity and Eliashberg equations (4 atoms, 486 k-points, 18-point q-mesh, 9,216-point fine k- and q-mesh): 27 min on 16 vCPUs (AMD EPYC).", "Together these used 7.2 vCPU-hours."]}}